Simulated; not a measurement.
{"material": "amorphous SiO₂/largely crystalline HfO₂ with an oxide layer of 75% Be and 25% Y", "family": "dipole layers between amorphous silica and largely crystalline hafnia", "design": {"dopant": "Be", "codopant": "Y", "share": 25}, "added_cations_1e14_per_cm2": {"Be": 5.44, "Y": 1.81}, "method": "Learned potentials made this structure. NEP89 quenched the two films, and PET-MAD relaxed them, and then, with every mass set to 25 u, melted the middle of the stack at 5000 K, held it at 3200 K for 4.5 ps, cooled it to 1400 K in 9 ps and then to 100 K, and relaxed it. r²SCAN at 500 eV (PAW, Γ point, dipole correction) then relaxed it for up to 12 steps, towards 0.12 eV/Å. Atoms tagged 0 stayed where the potentials put them, and those tagged 2 moved as one body. The undoped stacks' and crystalline oxides' values were calculated beforehand in the DFT code, with the same PAW files. A threshold shift is the vacuum step of a blank, which is the same stack with a layer of HfO₂, less this stack's.", "check_against_measurements": "This method missed its check: for six elements, differences between mean shifts were 0.32 V off, where 0.25 was allowed and predicting no change gives 0.44. That supports a large change's direction, and not its size. The other quantities are unchecked. No measured shift was compared for Be. Measured with Y alone, in other stacks: −0.14 V for 0.1 nm of its oxide, and −0.22 V for 0.7 nm (Zheng et al., IEEE Transactions on Electron Devices, 2022).", "limits": "There is no silicon channel, gate metal or fixed charge, and the layer was put at the interface by hand. The potentials have no explicit long-range electrostatics. PET-MAD's energies favour large dipoles more than r²SCAN's do, so it probably exaggerates differences between layers. The slab's free faces can set its gap. The melt's height is fixed by an assumed volume for each oxide, which the added thickness mostly repeats.", "note": "This is one small glass. Its step scatters from glass to glass by 0.6 to 1.2 V, depending on the layer, so only the mean of many is a prediction. A state's shares are as the DFT code divides it among the atoms, and another division would give other shares.", "zero_of_the_shifts": "The blank only adds HfO₂ to HfO₂, which should shift nothing, yet its vacuum step lies 0.26 ± 0.05 V from that of the stack with no layer, for an unknown cause. So the zero of these shifts is unsure by about that much, and those from the blank were mostly more negative than the measured ones. This layer's mean shift is negative from the blank and positive from the stack with no layer, so the calculation doesn't show which way it moves a threshold.", "threshold_shift_of_all_cells_V": {"mean": -0.084, "standard_error": 0.073, "cells": 128, "mean_from_the_stack_with_no_layer": 0.18}, "r2SCAN": {"vacuum_step_hafnia_less_silica_eV": -2.266, "slab_gap_eV": 3.373, "highest_filled_state_shares": {"O": 0.94, "Si": 0.02, "Hf": 0.0, "Be": 0.01, "Y": 0.02}, "lowest_empty_state_shares": {"O": 0.39, "Si": 0.0, "Hf": 0.61, "Be": 0.0, "Y": 0.0}, "threshold_shift_V": 0.746, "largest_force_left_eV_per_angstrom": 0.081, "dopants": {"Be": {"effective_coordination_number": 3.11, "oxygen_bond_angstrom": 1.584, "share_of_its_oxygens_on_Si": 0.6, "share_of_its_oxygens_on_Hf": 0.27}, "Y": {"effective_coordination_number": 4.85, "oxygen_bond_angstrom": 2.237, "share_of_its_oxygens_on_Si": 0.75, "share_of_its_oxygens_on_Hf": 0.17}}, "Si_O_Si_bridges": 40, "oxygens_on_one_Si": 16, "O_O_bonds": 0}, "structure_from_the_learned_potentials": {"cell_angstrom": [10.5, 10.5, 28.0], "elements": "O Si O Si O O O Si O O Si Si O O Si Si O Si O Si O O O O O O Si O O Si Si O Si O O O O O O O O O Si O Si Si Si Si O O O O O O O O Si Si O O O O Si Si O O Si O O O O Si O O Hf O Hf O O O O O O O Hf Hf O Hf O O O O O O O O O O O Hf O Hf O O O Hf Hf O Hf O Hf O O O O Hf O O O O O Hf Hf Hf O Hf O Hf O O O O O Hf Hf O Hf Hf Hf O Hf O Hf O O Be O O O O O O O Be Be O Y Be Y Be Be", "tags": "10011010111001110001011000111001110010000001100101111000100010110011111012112111111111122212211122222221211122212221212122211111222121122221112211111111111111111", "positions_angstrom": [[7.26, 10.399, 10.668], [8.084, 5.656, 6.539], [2.458, 1.23, 7.735], [2.18, 3.161, 11.344], [4.104, 6.181, 9.905], [4.621, 7.228, 5.444], [2.53, 3.002, 9.776], [8.967, 0.831, 7.123], [3.832, 6.92, 12.456], [6.172, 8.109, 10.475], [9.856, 6.11, 15.936], [7.81, 8.662, 6.74], [7.625, 8.585, 8.373], [8.337, 6.592, 10.638], [3.082, 6.195, 11.186], [6.68, 9.3, 9.509], [8.011, 5.58, 8.167], [2.859, 3.557, 5.706], [8.404, 7.239, 6.212], [7.146, 7.301, 11.483], [5.014, 1.647, 7.182], [2.222, 0.69, 14.457], [1.128, 0.606, 10.46], [6.356, 9.006, 6.108], [0.539, 3.223, 7.903], [4.599, 8.04, 7.907], [7.118, 1.568, 10.882], [9.487, 4.375, 9.952], [6.473, 6.155, 12.394], [5.016, 5.669, 5.858], [3.93, 6.607, 8.333], [9.66, 9.491, 10.741], [1.233, 7.4, 9.17], [2.688, 4.692, 11.695], [9.648, 1.973, 6.174], [4.716, 5.544, 7.436], [0.905, 8.683, 13.018], [10.43, 6.488, 8.891], [6.643, 5.344, 5.774], [5.637, 10.237, 8.697], [2.336, 6.854, 8.091], [2.965, 3.714, 7.317], [6.07, 1.26, 8.328], [0.571, 2.97, 11.534], [3.677, 7.244, 14.078], [10.417, 3.417, 6.385], [4.815, 8.59, 6.378], [0.935, 7.756, 14.283], [9.85, 0.458, 8.418], [7.833, 8.41, 12.51], [8.084, 9.629, 14.968], [8.938, 3.841, 12.494], [1.786, 7.02, 10.67], [3.967, 4.629, 5.111], [7.546, 1.38, 7.681], [0.984, 8.976, 8.983], [6.152, 2.443, 13.8], [3.644, 0.997, 6.593], [3.87, 9.921, 6.163], [9.304, 4.615, 6.154], [3.742, 8.759, 14.623], [1.226, 3.705, 5.402], [9.055, 5.807, 9.396], [9.543, 3.309, 11.14], [8.76, 9.914, 6.335], [3.258, 1.998, 5.346], [0.117, 10.184, 9.642], [4.929, 6.346, 14.692], [6.132, 2.101, 9.698], [7.391, 1.78, 14.61], [2.748, 2.07, 12.366], [2.073, 2.758, 8.27], [8.516, 5.166, 18.673], [3.223, 9.139, 21.067], [8.355, 3.699, 17.376], [8.444, 7.74, 19.224], [1.471, 8.025, 21.353], [1.378, 7.79, 19.191], [1.579, 0.333, 17.871], [6.225, 4.124, 13.883], [9.056, 0.333, 12.909], [6.449, 5.314, 16.873], [4.945, 2.608, 19.18], [1.548, 2.521, 19.245], [3.247, 1.232, 18.627], [3.156, 6.682, 18.716], [4.005, 0.232, 16.926], [10.222, 0.112, 22.456], [8.47, 4.209, 22.882], [4.969, 4.209, 22.889], [4.9, 0.053, 19.247], [8.473, 1.403, 22.831], [1.474, 9.463, 22.879], [6.465, 7.794, 17.096], [3.235, 5.257, 17.256], [0.886, 8.656, 15.644], [10.221, 9.139, 21.066], [8.47, 9.461, 22.882], [4.971, 6.652, 22.832], [3.223, 5.359, 22.458], [10.218, 1.362, 20.871], [3.223, 0.108, 22.458], [1.468, 6.653, 22.824], [9.424, 10.293, 17.8], [1.467, 1.405, 22.828], [10.4, 1.25, 18.64], [10.294, 6.625, 18.798], [6.599, 2.74, 17.295], [6.722, 0.11, 22.458], [3.224, 3.889, 21.067], [8.47, 2.774, 21.356], [6.807, 10.295, 17.54], [6.717, 3.89, 21.068], [3.223, 1.362, 20.876], [4.972, 9.46, 22.885], [1.606, 3.981, 17.709], [6.716, 6.613, 20.876], [10.281, 2.864, 17.332], [6.719, 9.141, 21.066], [8.44, 2.265, 19.09], [10.221, 6.611, 20.871], [8.47, 8.025, 21.355], [6.72, 5.358, 22.46], [2.503, 9.838, 15.864], [5.021, 7.777, 19.263], [8.269, 9.057, 16.853], [9.332, 7.272, 16.939], [5.027, 9.187, 17.763], [1.474, 4.211, 22.881], [3.223, 6.612, 20.874], [4.975, 1.403, 22.834], [5.06, 5.306, 19.059], [8.473, 6.65, 22.826], [4.905, 4.036, 17.573], [6.765, 6.456, 18.721], [10.222, 3.887, 21.066], [4.971, 8.022, 21.357], [1.473, 2.773, 21.354], [10.222, 5.359, 22.455], [0.531, 5.593, 16.905], [6.553, 1.326, 18.792], [10.158, 6.644, 14.431], [4.97, 2.772, 21.358], [6.72, 1.364, 20.874], [4.686, 2.017, 14.273], [7.74, 8.378, 14.083], [8.638, 2.051, 10.657], [6.394, 1.972, 12.237], [1.435, 5.265, 19.18], [3.346, 8.157, 17.33], [8.922, 4.794, 15.719], [3.224, 2.787, 17.287], [2.183, 6.69, 14.409], [8.624, 9.779, 11.812], [3.307, 1.642, 13.752], [7.447, 7.094, 14.855], [0.784, 0.309, 12.53], [5.547, 5.493, 13.493], [8.178, 5.267, 13.653], [8.199, 0.554, 14.156], [6.298, 6.63, 15.815]]}, "structure_after_r2SCAN": {"cell_angstrom": [10.5, 10.5, 28.0], "elements": "O Si O Si O O O Si O O Si Si O O Si Si O Si O Si O O O O O O Si O O Si Si O Si O O O O O O O O O Si O Si Si Si Si O O O O O O O O Si Si O O O O Si Si O O Si O O O O Si O O Hf O Hf O O O O O O O Hf Hf O Hf O O O O O O O O O O O Hf O Hf O O O Hf Hf O Hf O Hf O O O O Hf O O O O O Hf Hf Hf O Hf O Hf O O O O O Hf Hf O Hf Hf Hf O Hf O Hf O O Be O O O O O O O Be Be O Y Be Y Be Be", "tags": "10011010111001110001011000111001110010000001100101111000100010110011111012112111111111122212211122222221211122212221212122211111222121122221112211111111111111111", "positions_angstrom": [[7.262, 10.404, 10.662], [8.084, 5.656, 6.539], [2.458, 1.23, 7.735], [2.185, 3.203, 11.33], [4.103, 6.188, 9.905], [4.621, 7.228, 5.444], [2.528, 3.046, 9.766], [8.967, 0.831, 7.123], [3.781, 7.004, 12.424], [6.132, 8.127, 10.43], [9.697, 6.227, 15.798], [7.81, 8.662, 6.74], [7.625, 8.585, 8.373], [8.316, 6.581, 10.658], [3.069, 6.225, 11.17], [6.685, 9.316, 9.492], [8.011, 5.58, 8.167], [2.859, 3.557, 5.706], [8.404, 7.239, 6.212], [7.093, 7.327, 11.433], [5.014, 1.647, 7.182], [2.164, 0.774, 14.385], [1.148, 0.635, 10.414], [6.356, 9.006, 6.108], [0.539, 3.223, 7.903], [4.599, 8.04, 7.907], [7.109, 1.57, 10.876], [9.482, 4.402, 10.013], [6.381, 6.19, 12.321], [5.016, 5.669, 5.858], [3.93, 6.607, 8.333], [9.674, 9.534, 10.742], [1.231, 7.403, 9.158], [2.675, 4.732, 11.702], [9.648, 1.973, 6.174], [4.716, 5.544, 7.436], [0.918, 8.753, 12.937], [10.43, 6.488, 8.891], [6.643, 5.344, 5.774], [5.637, 10.237, 8.697], [2.336, 6.854, 8.091], [2.965, 3.714, 7.317], [6.07, 1.26, 8.328], [0.576, 2.97, 11.527], [3.605, 7.3, 14.038], [10.417, 3.417, 6.385], [4.815, 8.59, 6.378], [0.87, 7.82, 14.193], [9.85, 0.458, 8.418], [7.804, 8.413, 12.468], [7.94, 9.676, 14.911], [8.945, 3.742, 12.567], [1.764, 7.027, 10.659], [3.967, 4.629, 5.111], [7.546, 1.38, 7.681], [0.984, 8.976, 8.983], [6.143, 2.498, 13.784], [3.644, 0.997, 6.593], [3.87, 9.921, 6.163], [9.304, 4.615, 6.154], [3.657, 8.808, 14.61], [1.226, 3.705, 5.402], [9.053, 5.811, 9.397], [9.535, 3.299, 11.17], [8.76, 9.914, 6.335], [3.258, 1.998, 5.346], [0.132, 10.195, 9.625], [4.851, 6.38, 14.647], [6.121, 2.107, 9.696], [7.376, 1.84, 14.612], [2.79, 2.119, 12.326], [2.073, 2.758, 8.27], [8.361, 5.278, 18.544], [3.036, 9.264, 20.929], [8.151, 3.833, 17.207], [8.252, 7.882, 19.073], [1.284, 8.15, 21.215], [1.194, 7.901, 19.062], [1.41, 0.463, 17.718], [6.228, 4.175, 13.819], [9.027, 0.348, 12.906], [6.353, 5.377, 16.784], [4.753, 2.737, 19.046], [1.376, 2.639, 19.106], [3.074, 1.351, 18.485], [2.982, 6.793, 18.584], [3.862, 0.347, 16.816], [10.035, 0.237, 22.317], [8.283, 4.335, 22.744], [4.782, 4.334, 22.751], [4.717, 0.176, 19.135], [8.286, 1.529, 22.692], [1.286, 9.589, 22.741], [6.294, 7.87, 16.969], [3.061, 5.379, 17.134], [0.76, 8.711, 15.552], [10.034, 9.265, 20.928], [8.283, 9.587, 22.743], [4.784, 6.777, 22.694], [3.036, 5.484, 22.32], [10.031, 1.487, 20.733], [3.036, 0.234, 22.32], [1.281, 6.779, 22.686], [9.276, 10.42, 17.683], [1.28, 1.53, 22.69], [10.218, 1.402, 18.497], [10.128, 6.716, 18.659], [6.4, 2.839, 17.161], [6.534, 0.235, 22.32], [3.037, 4.015, 20.929], [8.283, 2.899, 21.218], [6.657, 10.379, 17.48], [6.53, 4.016, 20.93], [3.036, 1.488, 20.738], [4.785, 9.586, 22.747], [1.428, 4.099, 17.559], [6.529, 6.738, 20.738], [10.098, 3.001, 17.2], [6.532, 9.266, 20.928], [8.251, 2.394, 18.952], [10.034, 6.737, 20.733], [8.283, 8.15, 21.217], [6.533, 5.484, 22.322], [2.352, 9.918, 15.793], [4.851, 7.894, 19.141], [8.114, 9.146, 16.804], [9.173, 7.372, 16.819], [4.872, 9.301, 17.653], [1.287, 4.337, 22.743], [3.036, 6.738, 20.736], [4.788, 1.528, 22.696], [4.883, 5.426, 18.916], [8.286, 6.776, 22.687], [4.725, 4.146, 17.437], [6.604, 6.558, 18.597], [10.035, 4.013, 20.928], [4.784, 8.148, 21.218], [1.286, 2.899, 21.216], [10.035, 5.485, 22.316], [0.374, 5.718, 16.774], [6.372, 1.451, 18.656], [10.065, 6.738, 14.297], [4.783, 2.898, 21.22], [6.533, 1.49, 20.736], [4.669, 2.086, 14.261], [7.665, 8.408, 14.031], [8.627, 2.063, 10.64], [6.387, 1.964, 12.237], [1.254, 5.366, 19.05], [3.16, 8.292, 17.249], [8.784, 4.903, 15.569], [3.048, 2.903, 17.139], [2.104, 6.741, 14.348], [8.621, 9.797, 11.799], [3.3, 1.696, 13.716], [7.37, 7.112, 14.769], [0.76, 0.378, 12.469], [5.518, 5.527, 13.466], [8.186, 5.375, 13.439], [8.139, 0.591, 14.123], [6.206, 6.69, 15.714]]}, "run_times": ["melt and quench of 2 cells with the learned potential PET-MAD, 64 runs (161 atoms): 2,073 to 7,025 s each on 4 vCPUs (AMD EPYC, Intel Xeon).", "r²SCAN relaxation, 128 runs (161 atoms): 112 to 794 s each on 16 vCPUs (AMD EPYC, Intel Xeon).", "HSE06 single point, 4 runs (161 atoms): 350 to 705 s each on 16 vCPUs (AMD EPYC, Intel Xeon)."]}